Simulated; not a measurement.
{"formula": "La2Ir3CuAs4", "space_group": "P-4m2", "property": "electric field gradients and quadrupole couplings", "method": {"name": "r²SCAN", "program": "dft", "known_error": "These runs use's own PAW data, which differ from the ground state's."}, "notes": ["The gradients are for atoms at rest. Vzz is the tensor's principal value of largest size. A coupling is the size of eQVzz/h, for the isotope's tabulated quadrupole moment Q (Stone, IAEA, INDC(NDS)-0833, 2021). A site's number counts its element's sites in the structure's order.", "Spin–orbit coupling is left out, which can move the gradients at and beside Ir. In our tests it moved some heavy elements' by next to nothing, and Bi's in Bi₂Se₃ by over half."], "caution": "Some of these results are doubtful; see the notes after them.", "values": {"sites": {"La": {"Vzz_1e21_V_per_m2": 2.43, "asymmetry": 0.85, "isotope": "139La", "quadrupole_coupling_size_MHz": 12.1, "highest_NQR_line_MHz": 2.39}, "Ir1": {"Vzz_1e21_V_per_m2": -7.53, "asymmetry": 0.0, "Vzz_axis": "along c", "isotope": "191Ir", "quadrupole_coupling_size_MHz": 149, "highest_NQR_line_MHz": 74.3}, "Ir2": {"Vzz_1e21_V_per_m2": -7.45, "asymmetry": 0.09, "Vzz_axis": "along c (towards a neighbouring As)", "isotope": "191Ir", "quadrupole_coupling_size_MHz": 147, "highest_NQR_line_MHz": 73.6}, "Cu": {"Vzz_1e21_V_per_m2": 0.74, "asymmetry": 0.0, "isotope": "63Cu", "quadrupole_coupling_size_MHz": 3.92, "highest_NQR_line_MHz": 1.96}, "As1": {"Vzz_1e21_V_per_m2": -5.55, "asymmetry": 0.0, "isotope": "75As", "quadrupole_coupling_size_MHz": 41.7, "highest_NQR_line_MHz": 20.9}, "As2": {"Vzz_1e21_V_per_m2": -6.26, "asymmetry": 0.0, "isotope": "75As", "quadrupole_coupling_size_MHz": 47.1, "highest_NQR_line_MHz": 23.5}, "As3": {"Vzz_1e21_V_per_m2": 1.26, "asymmetry": 0.73, "isotope": "75As", "quadrupole_coupling_size_MHz": 9.49, "highest_NQR_line_MHz": 5.14}}}, "structure": {"cell": {"a": 4.389, "c": 9.754}, "sites": [["La", "2g", 0, 0.5, 0.2511], ["Ir", "1a", 0, 0, 0], ["Ir", "2g", 0, 0.5, 0.6139], ["Cu", "1b", 0.5, 0.5, 0], ["As", "1c", 0.5, 0.5, 0.5], ["As", "1d", 0, 0, 0.5], ["As", "2g", 0, 0.5, 0.8689]], "relaxed_in": "r²SCAN", "starting_structure": "a calculated one from the Alexandria database"}, "ground_state": {"method": "r²SCAN", "program": "dft", "energy_above_hull_meV_per_atom": 42, "magnetic_order": "none"}, "notes_on_the_results": {"notes": ["By Löwdin's projections in the DFT code, Ir1's d orbitals hold 8.19 electrons, and dxy + dx²−y² − (dxz + dyz)/2 − dz² is −0.03, with z along the axis of Vzz; Ir2's d orbitals hold 8.08 electrons, and dxy + dx²−y² − (dxz + dyz)/2 − dz² is −0.15, with z along the axis of Vzz. These counts move charge from anions to cations, so they compare only between sites with like neighbours, and to about 0.03 electron. A positive imbalance makes Vzz more positive, but uneven p orbitals, which aren't counted, often outweigh it.", "The gradient at Ir1 and Ir2 is less sure than the known error says.", "At La, Cu, As1, As2 and As3, a coarser mesh of k-points may change the gradient by up to a quarter, or by 0.04 × 10²¹ V/m² where it is small.", "Where the asymmetry is near 1, Vzz's sign and axis say little."]}, "run_times": {"this_property": ["r²SCAN single point with electric field gradients (10 atoms, 2,028 k-points): 4.1 min on 4 vCPUs (Intel Xeon).", "r²SCAN single point with electric field gradients on a coarser k-mesh as a check (10 atoms, 968 k-points): 1.9 min on 4 vCPUs (Intel Xeon).", "r²SCAN single point (10 atoms, 486 k-points): 66 s on 4 vCPUs (AMD EPYC).", "Together these used 28 vCPU-minutes."]}}